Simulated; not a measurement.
{"formula": "Sc2C", "space_group": "P-3m1", "property": "vacancy", "of": {"defect": "Sc vacancy", "charge": 0}, "method": {"name": "r²SCAN supercell, relaxed in a fixed cell", "program": "dft", "known_error": "In 25 pure metals the vacancy's energy was 0.3 eV from the measured one on average and up to 1.1 eV off; no alloy or metallic compound was checked, and of magnetic compounds only two oxides, whose O vacancies were 0.3 and 0.9 eV too high."}, "notes": ["It is in an antiferromagnetic supercell of 54 atoms that repeats every 10.0 Å.", "In the compound the chemical potential of Sc is at most its element's, and wherever it is lower, the vacancy costs less by as much.", "The remaining notes are on the crystal's structure and ground state.", "A real form can lie above another if it is made at high pressure or temperature. DFT can also misrank two forms, as r²SCAN puts rutile above anatase, and hcp Co above bcc."], "caution": "The crystal's structure or ground state is in some doubt; see the notes after the results.", "structure": {"cell": {"a": 3.338, "c": 5.611}, "sites": [["Sc", "2d", "1/3", "2/3", 0.2185], ["C", "1a", 0, 0, 0]], "relaxed_in": "r²SCAN", "starting_structure": "a calculated one from the Materials Project"}, "values": {"formation_energy_with_its_atom_put_in_its_element_eV": 3.91, "the_same_with_no_atom_moved_eV": 4.8, "element_as": "hcp Sc (space group P6_3/mmc, ferromagnetic in r²SCAN, unlike the real metal; the moments lower it by about 40 meV per atom)", "change_of_net_moment_muB": 2.1}, "ground_state": {"method": "r²SCAN", "program": "dft", "energy_above_hull_meV_per_atom": 26, "magnetic_order": "antiferromagnetic"}, "notes_on_the_results": {"notes": ["Relaxing moves the nearest atoms: 3 C by 0.21 Å outwards on average.", "A learned potential (PET-OMat) gave DFT its first guess, and found no other low minimum by pushing the atoms around this vacancy.", "The remaining notes are on the crystal's structure and ground state.", "The crystal lies 26 meV per atom above another structure of this formula, one built by analogy with a form of Lu₂C, in space group R-3m.", "Only some starts reach its moments, and DFT often gives such a metal moments that the real one lacks, so this one's may not be real."]}, "run_times": {"this_property": ["The learned potential PET-OMat, relaxations of a supercell with a vacancy (53 atoms, 1 defect position): 24 s on 16 vCPUs (Intel Xeon).", "r²SCAN relaxation in a fixed cell, 2 runs (18 k-points, spin-polarised): 82 s (54 atoms, 4 steps) and 83 s (53 atoms, 5 steps) on 16 vCPUs (AMD EPYC).", "r²SCAN single point, 3 runs (spin-polarised): from 60 s (53 atoms, 18 k-points) to 4.6 min (53 atoms, 144 k-points) on 16 vCPUs (AMD EPYC), summing to 6.6 min.", "r²SCAN single point (6 atoms, 162 k-points, spin-polarised): 27 s on 4 vCPUs (AMD EPYC).", "Together these used 2.6 vCPU-hours.", "Its runs, timed or not, include those on the perfect crystal, but not any shared ones behind its element's energy."]}}